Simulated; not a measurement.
{"material": "amorphous SiO₂/largely crystalline HfO₂ with an oxide layer of Gd", "family": "dipole layers between amorphous silica and largely crystalline hafnia", "design": {"dopant": "Gd", "codopant": null, "share": 50}, "added_cations_1e14_per_cm2": {"Gd": 7.26}, "method": "Learned potentials made this structure. NEP89 quenched the two films, and PET-MAD relaxed them, and then, with every mass set to 25 u, melted the middle of the stack at 5000 K, held it at 3200 K for 4.5 ps, cooled it to 1400 K in 9 ps and then to 100 K, and relaxed it. r²SCAN in VASP at 420 eV (PAW, Γ point, dipole correction) then relaxed it for up to 12 steps, towards 0.12 eV/Å. Atoms tagged 0 stayed where the potentials put them, and those tagged 2 moved as one body. A threshold shift is the vacuum step of a blank, which is the same stack with a layer of HfO₂, less this stack's. The learned potential is poor for open 4f shells, so it melted Y in place of Gd, and only the DFT relaxation tells the two apart. There Gd is trivalent, with its 4f electrons held in the core, so their levels are left out of the gap. Our DFT code has no PAW file of Eu, Gd or Yb with 4f in the core, so VASP calculated these cells. The undoped ones are our DFT code's.", "check_against_measurements": "This method missed its check: for six elements, differences between mean shifts were 0.32 V off, where 0.25 was allowed and predicting no change gives 0.44. That supports a large change's direction, and not its size. The other quantities are unchecked. Measured with Gd alone, in other stacks: about −0.35 V from a cap of unknown dose, though +0.11 V without the gate's silicon overlayer (Caraveo-Frescas et al., Applied Physics Letters, 2012).", "limits": "There is no silicon channel, gate metal or fixed charge, and the layer was put at the interface by hand. The potentials have no explicit long-range electrostatics. PET-MAD's energies favour large dipoles more than r²SCAN's do, so it probably exaggerates differences between layers. The slab's free faces can set its gap. The melt's height is fixed by an assumed volume for each oxide, which the added thickness mostly repeats.", "note": "This is one small glass. Its step scatters from glass to glass by 0.6 to 1.2 V, depending on the layer, so only the mean of many is a prediction. A state's shares are of its weight inside VASP's PAW spheres, and another division would give other shares.", "zero_of_the_shifts": "The blank only adds HfO₂ to HfO₂, which should shift nothing, yet its vacuum step lies 0.26 ± 0.05 V from that of the stack with no layer, for an unknown cause. So the zero of these shifts is unsure by about that much, and those from the blank were mostly more negative than the measured ones.", "threshold_shift_of_all_cells_V": {"mean": -0.396, "standard_error": 0.07, "cells": 127, "mean_from_the_stack_with_no_layer": -0.132}, "r2SCAN": {"vacuum_step_hafnia_less_silica_eV": -0.631, "slab_gap_eV": 4.525, "highest_filled_state_shares": {"O": 0.95, "Si": 0.0, "Hf": 0.05, "Gd": 0.0}, "lowest_empty_state_shares": {"O": 0.15, "Si": 0.0, "Hf": 0.8, "Gd": 0.04}, "threshold_shift_V": -0.988, "largest_force_left_eV_per_angstrom": 0.287, "dopants": {"Gd": {"effective_coordination_number": 4.96, "oxygen_bond_angstrom": 2.277, "share_of_its_oxygens_on_Si": 0.5, "share_of_its_oxygens_on_Hf": 0.42}}, "Si_O_Si_bridges": 41, "oxygens_on_one_Si": 14, "O_O_bonds": 0}, "structure_from_the_learned_potentials": {"cell_angstrom": [10.5, 10.5, 30.0], "elements": "O O O O O O Si Si O Si Si O Si Si O O O Si O O O O O Si O Si O O O O O O Si O O Si Si Si O Si O O O O Si O O O Si O O Si Si Si O Si O O O Si O Si O O O Si O O O Si O O O Hf O Hf O O Hf O O O O O Hf Hf O O O O O O Hf O Hf O O O O Hf O O O O O O Hf Hf Hf Hf O O Hf O O O Hf Hf O O O Hf O O O Hf Hf Hf O Hf O O O Hf Hf O O Hf O O O O O Hf Gd O O O O Gd O O O Gd Gd Gd Gd Gd O O O O O Gd", "tags": "01001011010111000000111110000110010111011001010100001110001000111111111121122112221212221211211211112221111212112222212221212222212112111211211111111111111111111111", "positions_angstrom": [[6.141, 8.973, 7.734], [10.33, 3.977, 12.665], [9.391, 1.949, 9.494], [10.166, 5.298, 6.688], [0.858, 7.685, 10.285], [6.963, 2.756, 8.847], [8.35, 3.197, 9.595], [8.206, 0.601, 13.086], [1.742, 6.793, 5.916], [4.324, 8.626, 10.886], [8.683, 5.002, 7.294], [8.164, 3.418, 11.186], [9.348, 7.29, 17.384], [2.482, 6.142, 16.834], [5.403, 3.307, 6.889], [3.148, 7.397, 8.093], [1.824, 9.548, 8.417], [3.17, 6.574, 6.688], [3.683, 3.306, 8.867], [4.172, 9.455, 9.484], [5.036, 9.527, 12.002], [8.738, 2.118, 13.52], [0.642, 8.151, 12.924], [3.288, 3.628, 10.388], [5.257, 7.384, 10.459], [0.199, 6.823, 6.438], [8.494, 9.266, 7.01], [4.538, 7.1, 5.96], [6.724, 8.22, 5.439], [4.031, 2.588, 11.375], [2.346, 3.355, 13.253], [7.877, 6.436, 7.073], [0.592, 8.653, 9.004], [1.699, 3.651, 10.747], [10.077, 9.801, 9.488], [9.026, 0.404, 9.981], [1.497, 7.439, 11.771], [5.182, 10.442, 13.317], [7.638, 0.006, 9.248], [6.848, 5.81, 13.068], [10.074, 8.807, 17.193], [3.407, 5.007, 6.94], [8.854, 4.558, 8.868], [1.558, 5.848, 12.214], [5.357, 8.448, 6.377], [3.973, 1.045, 13.436], [4.016, 9.436, 6.719], [5.903, 6.113, 14.359], [8.147, 7.855, 6.228], [7.968, 3.675, 6.609], [6.979, 1.038, 6.901], [7.304, 10.127, 7.722], [3.863, 2.628, 13.0], [5.225, 5.789, 10.386], [6.602, 0.705, 13.074], [4.506, 4.257, 7.856], [0.11, 7.644, 7.84], [5.345, 5.358, 8.769], [5.208, 9.633, 14.726], [3.329, 9.028, 8.168], [9.567, 7.525, 5.46], [6.842, 2.643, 7.237], [7.87, 4.507, 13.575], [8.825, 0.336, 11.598], [2.409, 4.627, 16.231], [8.795, 3.506, 12.651], [3.794, 5.131, 10.761], [0.454, 0.67, 16.061], [6.234, 5.347, 11.603], [1.373, 4.244, 12.238], [2.991, 8.06, 11.606], [4.072, 6.503, 16.51], [10.292, 3.612, 24.559], [3.442, 9.319, 19.202], [10.396, 5.329, 20.68], [10.29, 10.303, 23.034], [5.04, 9.185, 22.746], [6.765, 5.305, 20.92], [5.112, 6.741, 20.464], [5.039, 6.463, 22.547], [5.041, 3.933, 22.737], [6.788, 3.614, 24.557], [3.219, 2.605, 20.713], [8.54, 9.188, 22.741], [5.016, 1.485, 20.462], [6.79, 5.052, 23.027], [10.292, 6.419, 24.499], [10.288, 1.17, 24.511], [8.334, 2.762, 18.684], [1.539, 9.183, 22.742], [3.152, 5.287, 20.904], [5.01, 5.334, 19.044], [1.539, 7.711, 24.131], [3.342, 0.07, 20.835], [3.346, 4.094, 19.297], [8.541, 3.938, 22.745], [1.456, 0.294, 18.869], [6.445, 4.258, 16.962], [6.89, 7.831, 20.657], [6.825, 9.274, 19.162], [5.048, 1.212, 22.55], [8.54, 6.465, 22.544], [3.287, 8.859, 24.561], [4.899, 2.81, 18.847], [3.32, 7.809, 20.655], [1.641, 8.333, 18.847], [6.637, 4.027, 19.092], [1.54, 2.464, 24.136], [8.555, 6.58, 20.444], [5.039, 7.712, 24.134], [1.567, 3.15, 18.716], [10.311, 6.143, 17.961], [10.292, 5.05, 23.028], [3.29, 6.416, 24.503], [1.544, 6.46, 22.545], [10.288, 8.86, 24.558], [3.29, 10.297, 23.033], [10.406, 9.391, 19.324], [6.789, 6.42, 24.502], [6.79, 8.861, 24.56], [8.541, 1.218, 22.55], [1.454, 1.602, 20.411], [1.542, 3.931, 22.741], [10.299, 7.872, 20.613], [3.291, 3.61, 24.558], [3.291, 5.049, 23.028], [8.539, 7.715, 24.129], [5.042, 2.466, 24.132], [3.292, 1.168, 24.502], [8.474, 1.505, 20.374], [1.536, 1.211, 22.553], [5.121, 8.12, 18.893], [2.353, 5.844, 18.501], [6.79, 10.303, 23.035], [9.987, 4.095, 18.77], [10.304, 0.148, 20.915], [7.234, 1.568, 16.089], [8.54, 2.465, 24.136], [6.741, 2.604, 20.643], [10.204, 2.644, 20.387], [6.794, 1.17, 24.51], [6.839, 0.061, 20.85], [5.196, 0.186, 18.908], [1.572, 6.738, 20.298], [8.054, 3.501, 15.85], [8.705, 10.008, 14.186], [1.584, 7.231, 16.074], [8.453, 7.839, 18.709], [8.275, 5.23, 18.973], [4.608, 4.358, 15.689], [8.648, 0.03, 18.878], [3.731, 2.271, 16.26], [8.531, 7.082, 15.999], [8.762, 0.134, 16.476], [5.698, 7.81, 15.935], [5.176, 0.719, 16.65], [1.554, 2.554, 16.496], [9.348, 7.878, 14.003], [7.866, 7.032, 12.847], [6.828, 9.402, 17.068], [4.944, 3.483, 13.78], [3.601, 9.622, 17.14], [10.024, 3.54, 16.796], [1.63, 9.34, 16.441]]}, "structure_after_r2SCAN": {"cell_angstrom": [10.5, 10.5, 30.0], "elements": "O O O O O O Si Si O Si Si O Si Si O O O Si O O O O O Si O Si O O O O O O Si O O Si Si Si O Si O O O O Si O O O Si O O Si Si Si O Si O O O Si O Si O O O Si O O O Si O O O Hf O Hf O O Hf O O O O O Hf Hf O O O O O O Hf O Hf O O O O Hf O O O O O O Hf Hf Hf Hf O O Hf O O O Hf Hf O O O Hf O O O Hf Hf Hf O Hf O O O Hf Hf O O Hf O O O O O Hf Gd O O O O Gd O O O Gd Gd Gd Gd Gd O O O O O Gd", "tags": "01001011010111000000111110000110010111011001010100001110001000111111111121122112221212221211211211112221111212112222212221212222212112111211211111111111111111111111", "positions_angstrom": [[6.141, 8.973, 7.734], [10.317, 4.063, 12.59], [9.391, 1.949, 9.494], [10.166, 5.298, 6.688], [0.902, 7.7, 10.273], [6.963, 2.756, 8.847], [8.35, 3.199, 9.597], [8.179, 0.694, 12.962], [1.742, 6.793, 5.916], [4.35, 8.658, 10.874], [8.683, 5.002, 7.294], [8.153, 3.429, 11.173], [9.145, 8.043, 17.231], [2.209, 6.791, 16.394], [5.403, 3.307, 6.889], [3.148, 7.397, 8.093], [1.824, 9.548, 8.417], [3.17, 6.574, 6.688], [3.683, 3.306, 8.867], [4.172, 9.455, 9.484], [5.011, 9.699, 11.884], [8.753, 2.162, 13.437], [0.745, 8.506, 12.836], [3.27, 3.675, 10.376], [5.284, 7.424, 10.447], [0.199, 6.823, 6.438], [8.494, 9.266, 7.01], [4.538, 7.1, 5.96], [6.724, 8.22, 5.439], [3.89, 2.556, 11.36], [2.334, 3.53, 13.22], [7.877, 6.436, 7.073], [0.592, 8.653, 9.004], [1.683, 3.857, 10.705], [10.077, 9.801, 9.488], [9.035, 0.408, 9.947], [1.518, 7.584, 11.78], [5.177, 10.566, 13.21], [7.638, 0.006, 9.248], [7.004, 5.992, 12.914], [9.826, 9.497, 16.781], [3.407, 5.007, 6.94], [8.854, 4.558, 8.868], [1.497, 6.016, 12.304], [5.357, 8.448, 6.377], [4.012, 1.217, 13.531], [4.016, 9.436, 6.719], [5.982, 6.392, 14.108], [8.147, 7.855, 6.228], [7.968, 3.675, 6.609], [6.979, 1.038, 6.901], [7.304, 10.127, 7.722], [3.832, 2.778, 12.976], [5.28, 5.826, 10.364], [6.578, 0.856, 12.973], [4.506, 4.257, 7.856], [0.11, 7.644, 7.84], [5.345, 5.358, 8.769], [5.174, 9.739, 14.575], [3.329, 9.028, 8.168], [9.567, 7.525, 5.46], [6.842, 2.643, 7.237], [7.896, 4.64, 13.494], [8.818, 0.338, 11.538], [2.183, 5.225, 15.939], [8.791, 3.573, 12.634], [3.886, 5.125, 10.808], [0.25, 1.324, 15.706], [6.402, 5.454, 11.478], [1.347, 4.405, 12.212], [3.056, 8.065, 11.612], [3.747, 7.222, 15.975], [10.029, 4.543, 24.162], [3.184, 10.219, 18.78], [10.101, 6.226, 20.424], [10.027, 11.233, 22.637], [4.778, 10.115, 22.349], [6.526, 6.235, 20.552], [4.831, 7.691, 20.096], [4.777, 7.393, 22.15], [4.778, 4.863, 22.34], [6.526, 4.544, 24.159], [3.01, 3.508, 20.386], [8.277, 10.118, 22.344], [4.761, 2.375, 20.06], [6.527, 5.982, 22.63], [10.03, 7.349, 24.102], [10.025, 2.1, 24.114], [8.049, 3.698, 18.334], [1.277, 10.113, 22.345], [2.872, 6.223, 20.527], [4.765, 6.283, 18.721], [1.277, 8.641, 23.734], [3.072, 0.982, 20.415], [3.123, 5.012, 18.986], [8.278, 4.868, 22.348], [1.157, 1.324, 18.485], [6.128, 5.29, 16.738], [6.614, 8.743, 20.283], [6.572, 10.161, 18.797], [4.785, 2.142, 22.153], [8.278, 7.396, 22.147], [3.024, 9.789, 24.164], [4.666, 3.758, 18.542], [3.025, 8.71, 20.188], [1.371, 9.279, 18.42], [6.375, 4.969, 18.839], [1.278, 3.394, 23.738], [8.324, 7.494, 20.098], [4.777, 8.642, 23.736], [1.32, 4.092, 18.549], [10.19, 7.095, 18.033], [10.03, 5.98, 22.63], [3.028, 7.347, 24.106], [1.282, 7.39, 22.148], [10.026, 9.79, 24.161], [3.027, 11.227, 22.636], [10.183, 10.345, 18.942], [6.527, 7.35, 24.105], [6.528, 9.791, 24.162], [8.279, 2.148, 22.153], [1.222, 2.545, 20.084], [1.279, 4.861, 22.344], [10.076, 8.815, 20.232], [3.029, 4.541, 24.161], [3.028, 5.979, 22.631], [8.277, 8.646, 23.732], [4.779, 3.396, 23.735], [3.03, 2.099, 24.105], [8.199, 2.391, 19.999], [1.274, 2.141, 22.156], [4.87, 9.005, 18.473], [2.163, 6.696, 18.071], [6.528, 11.234, 22.638], [9.77, 4.96, 18.563], [10.049, 1.052, 20.532], [6.974, 2.377, 15.883], [8.278, 3.395, 23.739], [6.489, 3.495, 20.304], [9.908, 3.531, 20.08], [6.532, 2.101, 24.113], [6.584, 0.976, 20.454], [4.944, 1.058, 18.488], [1.26, 7.638, 19.819], [7.837, 4.344, 15.881], [8.65, 10.133, 14.088], [1.083, 7.707, 15.648], [8.224, 8.754, 18.427], [8.047, 6.14, 18.612], [4.375, 4.915, 15.342], [8.417, 0.921, 18.485], [3.535, 2.929, 16.017], [8.31, 7.47, 15.968], [8.533, 0.861, 16.077], [5.801, 8.06, 15.89], [4.959, 1.276, 16.124], [1.36, 3.119, 16.422], [9.498, 8.049, 14.019], [8.145, 7.101, 12.722], [6.665, 10.102, 16.753], [4.94, 3.699, 13.613], [3.192, 10.491, 16.763], [9.919, 4.396, 16.634], [1.387, 9.934, 15.847]]}, "run_times": ["melt and quench of 2 cells with the learned potential PET-MAD, 64 runs (164 atoms): 2,354 to 4,982 s each on 4 vCPUs (AMD EPYC, Intel Xeon).", "r²SCAN relaxation in VASP, 128 runs (164 atoms): 1,077 to 14,718 s each on 16 vCPUs (AMD EPYC, Intel Xeon).", "HSE06 single point in VASP, 4 runs (164 atoms): 1,086 to 1,858 s each on 16 vCPUs (AMD EPYC)."]}